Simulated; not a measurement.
{"formula": "SrGeAs2", "space_group": "I-42d", "property": "spin–orbit splittings at the band edges", "method": {"name": "r²SCAN with spin–orbit coupling", "program": "dft", "known_error": "In our tests on 11 semiconductors with no atom heavier than tellurium, r²SCAN's split-off energies were typically 5% under the measured ones (in Carrier and Wei, arXiv:cond-mat/0403409), while its gaps are usually too narrow, and its spin splittings have had only one test against measurement (Sakano et al., arXiv:1205.3005)."}, "notes": ["The bands, and so the gap, were made self-consistent with spin–orbit coupling, with no atom moved.", "Coordinates of k are in the reciprocal axes of the conventional cell."], "caution": "The crystal's structure or ground state is in some doubt; see the notes after the results.", "structure": {"cell": {"a": 7.201, "c": 8.122}, "sites": [["Sr", "4a", 0, 0, 0], ["Ge", "4b", 0, 0, 0.5], ["As", "8d", 0.3276, 0.25, 0.125]], "relaxed_in": "r²SCAN+rVV10", "starting_structure": "a calculated one from the Alexandria database"}, "values": {"r²SCAN_gap_without_the_coupling_eV": 0.45, "r²SCAN_gap_with_the_coupling_eV": 0.43, "valence_top_at": "Γ", "conduction_bottom_at": "near k = (0.67, 0, 0)", "valence_spin_splitting_meV": 0, "valence_spin_splitting_coefficient_α_eV_Å": 0.15, "conduction_spin_splitting_meV": 24}, "ground_state": {"method": "r²SCAN+rVV10", "program": "dft", "energy_above_hull_meV_per_atom": 75, "magnetic_order": "none"}, "notes_on_the_results": {"notes": ["Without the coupling, neither edge is a threefold level that lies clear of the other bands, so no split-off energy is given.", "Spins at the valence edge: the band's two branches lie within 1 meV of each other. Near Γ they part by 2αk, with a linear coefficient α of 0.15 eV Å across [0 0 1] and next to nothing along it. The spins turn the opposite way to k as k goes round the point, in Dresselhaus's pattern. Their component along any one axis makes up at most 50% of their squared length, with each direction of k weighted by its splitting squared. Rashba's pattern makes up 0% of the spins' squared length, with the same weights.", "Spins at the conduction edge: the band's two branches lie 24 meV apart. The edge is a valley away from the k-points at which time reversal makes them meet, so it has no linear coefficient.", "The remaining notes are on the crystal's structure and ground state.", "In r²SCAN+rVV10, a gap as narrow as this crystal's is often half the real one, or less."]}, "run_times": {"this_property": ["r²SCAN single point, 2 runs (8 atoms): 10 s (75 k-points) and 10 s (192 k-points) on 4 vCPUs (AMD EPYC).", "r²SCAN single point with band energies, 3 runs (8 atoms, 5×5×5 k-mesh): from 12 s (bands at 10 k-points) to 25 s (bands at 59 k-points) on 4 vCPUs (AMD EPYC), summing to 51 s.", "r²SCAN+SOC single point with band energies (8 atoms, 4×4×4 k-mesh, with a search for the band edges over many further k-points): 19 s on 16 vCPUs (AMD EPYC).", "Together these used 9.8 vCPU-minutes."]}}